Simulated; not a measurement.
{"formula": "SrRh2Sn4", "space_group": "Pnma", "property": "plasma frequency and Fermi velocity", "method": {"name": "r²SCAN", "program": "The DFT code and BoltzTraP2 26.3.1", "known_error": "In our tests on 28 metals, its plasma frequencies missed the measured ones by 13% in the median and were mostly too high, most of all in the magnets Fe and FeSn, at 1.7 and 2.6 times the measured."}, "notes": ["BoltzTraP2 interpolated the bands from 1104 irreducible k-points. The sums over the Fermi surface are at 300 K, without spin–orbit coupling. The plasma frequency is Drude's, unscreened. All electrons are taken to have one mean free path λ, which isn't calculated. Correlations that make electrons heavier are left out."], "structure": {"cell": {"a": 18.706, "b": 4.509, "c": 7.245}, "sites": [["Sr", "4c", 0.1424, 0.25, 0.0032], ["Rh", "4c", 0.2131, 0.25, 0.5157], ["Rh", "4c", 0.4646, 0.25, 0.7563], ["Sn", "4c", 0.0678, 0.25, 0.4804], ["Sn", "4c", 0.3048, 0.25, 0.2215], ["Sn", "4c", 0.3178, 0.25, 0.8072], ["Sn", "4c", 0.469, 0.25, 0.3672]], "relaxed_in": "r²SCAN", "starting_structure": "a calculated one from the Alexandria database"}, "values": {"plasma_frequency_eV": 3.46, "rms_fermi_velocity_1e5_m_per_s": 5.78, "resistivity_times_mean_free_path_1e-16_ohm_m2": 25.0, "lowest_plasma_frequency_eV": 1.93, "highest_plasma_frequency_eV": 5.28, "resistivity_times_mean_free_path_along_best_axis_1e-16_ohm_m2": 11.1, "resistivity_times_mean_free_path_along_worst_axis_1e-16_ohm_m2": 73.7}, "ground_state": {"method": "r²SCAN", "program": "dft", "energy_above_hull_meV_per_atom": 25, "magnetic_order": "none"}, "notes_on_the_results": {"notes": ["The plasma frequency is 5.28 eV along b, 2.08 along c and 1.93 along a, with a root mean square of 3.46. On their own k-mesh, these sums have 0.30 states per eV and atom at the Fermi level.", "The resistivity times λ is 11.1 × 10⁻¹⁶ Ω m² along b, 59.4 along c and 73.7 along a, with a harmonic mean of 25.0."]}, "run_times": {"this_property": ["r²SCAN single point with band energies, 10 runs (28 atoms, 84 k-points): from 43 s (bands at 33 k-points) to 4.4 min (bands at 320 k-points) on 16 vCPUs (Intel Xeon), summing to 27 min.", "BoltzTraP2, band interpolation and Boltzmann transport, 5 runs (28 atoms, 12 bands): from 2 s (33 irreducible k-points) to 8 s (1,104 irreducible k-points) on 4 vCPUs (Intel Xeon), summing to 20 s.", "Together these used 7.3 vCPU-hours."]}}